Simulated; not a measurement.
{"step": "Rh(Cp)* → Rh(cyclo[CCHCHCHCH])* + H*", "abbreviations": {"Cp": "cyclopentadienyl, C5H5"}, "face": "MnP-type RhSi(011)", "about": "Part of a network of reactions for the thermal atomic layer deposition of RhSi on itself. The slab was cut from the crystal at rev-vdW-DF2's lattice (a = 5.570, b = 3.107, c = 6.393 Å), and is 7.0 Å thick, with its lowest 50% of atoms held and Si outermost. In rev-vdW-DF2 it had the lowest surface energy of 38 endings of 9 low-index faces that aren't polar, each in its smallest cell, at chemical potentials midway between those of the film's equilibria with its two neighbouring solids. In rev-vdW-DF2's tests of this slab with Cl, CO and an adatom, a finer k-mesh than the energies' moved an energy of adsorption by up to 0.02 eV (1.2%), and more held layers by 0.05 eV (3.8%), where the percentages are of those energies' mean size. The film is taken to be this form of the crystal, though it may grow in another, or be amorphous.", "method": "Plane-wave PAW DFT in our DFT code. rev-vdW-DF2 made the structures and vibrations, from starts that learned potentials proposed, and r²SCAN+rVV10, optB88-vdW and RPBE are single points on those structures. optB88-vdW is close kin to rev-vdW-DF2, so their agreement shows little, and RPBE has no dispersion, so it binds large fragments too weakly. A star marks what is adsorbed. Each fragment is alone in its cell on a clean face, where a film that grows is crowded and rough. Energies are electronic, with no zero-point energy unless they say so. The slab is Rh48Si48, with its lowest 48 atoms held, in a cell of 1.58 nm² by 25 Å, with a dipole correction. Its k-mesh is 2×2 shifted for structures and 2×2 shifted for energies, which are extrapolated from a Gaussian smearing of 0.2 eV. Each energy had a search for lower electronic states. rev-vdW-DF2's also tested for a magnet, and the other methods have spin only where it found one. Wavenumbers are with the slab held still, so by the reduced mass the stretch of a bond to one of its atoms is too low, by up to about half where that atom is much the lighter. Reactants and products are each at their lowest found, and apart, from runs that aren't among those timed here. Atoms count as bonded within 1.22 times the sum of their covalent radii plus 0.1 Å, and hollows of different stacking aren't told apart.", "search": "The learned potential PET-MAD began 18 scans and 40 guesses with the bonds half made, and refined the lowest, which it also tried at 24 other places. Another learned potential climbed from 32 copies of the lowest tops. DFT tried 4 of the lowest paths, and a lower one may exist. Moves between sites and conformers are taken to be faster than the step. One calculator jumped between all these structures, which is the likely cause of any warning on its trajectory's energy.", "known_errors": ["Against 15 barriers of small molecules on Ru, Rh, Ir and NiAl, derived from measurements (three are those of functionals that match molecular beams, one of them RPBE), the mean absolute error was 0.41 eV (46% of the mean size) in rev-vdW-DF2, 0.50 (55%) in r²SCAN+rVV10, 0.35 (39%) in optB88-vdW and 0.16 (18%) in RPBE. On average rev-vdW-DF2 put the 7 from the gas 0.56 eV (77%) too low, the 5 splittings on the surface 0.29 eV (31%) too low and the 3 recombinations 0.28 eV (22%) too high. In rev-vdW-DF2, 29 differences between them of over 0.2 eV (0.87 on average) were 58% off, and 86% had the right sign. So rev-vdW-DF2 missed our pass mark (0.2 eV and 25%, with differences under 50% off and 85% right in sign). RPBE met it. Trends between faces are barely tested. No measured case had a halogen, a precursor or a large ligand, or was on Mo or a silicide.", "In all 26 whole reactions that were checked against tabulated enthalpies (of metal halides, carbonyls and RuO₄), all four methods put the way from the gaseous precursor to the film too far uphill, by a mean 1.6 to 1.9 eV a molecule (47% to 57% of the mean size). Their spread doesn't show this error, and how it's shared among the steps is unknown.", "A random 162 steps were searched again on PET-MAD alone, about three times as hard and from another seed. In rev-vdW-DF2 its top was over 0.1 eV lower (about 14% of a typical barrier) in 24, and that much higher in 11. Only 10 of the lower ones were converged saddles that lead to the products, and those were at most 0.5 eV lower.", "As a test of the program alone, VASP made r²SCAN+rVV10 single points on the same structures for 1099 steps of smaller fragments without spin. Its barriers differed from our DFT code's by a mean 0.004 eV (0.6% of their mean size), and by at most 0.03."], "outcome": "The top is a saddle that was converged on DFT's forces, with a negative curvature along its mode. DFT relaxations from its two sides gave the structures before and after it. Those could stop at 0.05 eV/Å, so either may be a shelf and no true minimum.", "top_above_the_reactants_eV": {"rev-vdW-DF2": 1.66, "r²SCAN+rVV10": 1.82, "optB88-vdW": 1.7, "RPBE": 2.05, "range": "0.39 eV, 22% of their mean size (0.16 eV without RPBE)"}, "reaction_energy_eV": {"rev-vdW-DF2": 0.37, "r²SCAN+rVV10": 0.38, "optB88-vdW": 0.35, "RPBE": 0.83, "range": "0.48 eV, 99% of their mean size (0.03 eV without RPBE)", "signs": "agree"}, "rates": {"about": "By transition-state theory, at kT/h over the highest in free energy of the top and the two sides, with no tunnelling, diffusion or count of equivalent paths. Where two fragments meet, a constant is per site, and is to be multiplied by both coverages. The adsorbate's atoms vibrate harmonically on a rigid slab, with imaginary modes and those under 50 cm⁻¹ raised to that, which understates the entropy of what is loosely bound.", "°C": [200, 300, 400], "forward": {"rev-vdW-DF2_zero_point_change_to_the_top_eV": -0.17, "rev-vdW-DF2_prefactor_over_the_top_at_300_°C_per_s": "1.1e+12", "log10_rate_constant_per_s": {"rev-vdW-DF2": [-4.0, -1.1, 0.9], "r²SCAN+rVV10": [-5.6, -2.5, -0.3], "optB88-vdW": [-4.4, -1.5, 0.6], "RPBE": [-8.1, -4.5, -2.0], "range": [4.1, 3.4, 2.9], "range_without_RPBE": [1.6, 1.4, 1.2]}}, "backward": {"rev-vdW-DF2_zero_point_change_to_the_top_eV": -0.06, "rev-vdW-DF2_prefactor_over_the_top_at_300_°C_per_s": "1.2e+13", "log10_rate_constant_per_s": {"rev-vdW-DF2": [-0.2, 2.2, 3.8], "r²SCAN+rVV10": [-1.6, 1.0, 2.8], "optB88-vdW": [-0.8, 1.7, 3.4], "RPBE": [0.6, 2.8, 4.4], "range": [2.2, 1.8, 1.6], "range_without_RPBE": [1.4, 1.2, 1.0]}}}, "in_rev-vdW-DF2": {"apart": {"Rh(Cp)*": "Rh to 2 Rh and 2 Si", "Rh(cyclo[CCHCHCHCH])*": "Rh to 4 Rh and 2 Si; C to 1 Si", "H*": "H to 1 Si"}, "along_the_path": {"before": {"eV_against_the_top_on_the_structures_mesh": -1.67, "parting_C10–H11_Å": 1.09, "bonded": "Rh to 2 Rh and 2 Si"}, "top": {"eV_against_the_top_on_the_structures_mesh": 0.0, "parting_C10–H11_Å": 1.75, "bonded": "Rh to 2 Rh and 2 Si; C to 1 Rh; H to 1 Rh"}, "after": {"eV_against_the_top_on_the_structures_mesh": -0.08, "parting_C10–H11_Å": 2.31, "bonded": "Rh to 2 Rh and 2 Si; C to 1 Rh; H to 1 Rh and 1 Si"}}, "at_the_top": {"bonds_to_the_slab_Å": {"Rh1–Si(s)": [2.34, 2.37], "Rh1–Rh(s)": [2.63, 2.98], "C10–Rh(s)": [2.12], "H11–Rh(s)": [1.61]}, "own_bonds_Å": {"Rh1–C2": 2.24, "Rh1–C4": 2.26, "C2–C4": 1.44, "Rh1–C6": 2.25, "C4–C6": 1.43, "Rh1–C8": 2.2, "C6–C8": 1.43, "Rh1–C10": 2.21, "C2–C10": 1.45, "C8–C10": 1.46}, "bader_charge_e": -0.42, "bader_charges_e": {"Rh1": -0.15, "C2": -0.09, "C4": -0.08, "C6": -0.09, "C8": -0.09, "C10": -0.18}, "work_function_eV": {"clean": 4.84, "with_it": 4.43}, "d_band_centre_of_the_bonded_atoms_when_clean_eV": -2.07, "largest_move_of_a_slab_atom_Å": 0.56, "wavenumbers_cm-1": "556i 74 105 138 167 203 211 315 324 370 410 547 584 768 793 808 813 856 876 991 1006 1034 1090 1158 1260 1299 1358 1382 1872 3111 3117 3139 3152", "structure_Å": "Rh1 0.00 0.00 1.52; C2 0.60 -1.93 2.48; H3 0.16 -2.91 2.27; C4 0.18 -1.03 3.52; H5 -0.63 -1.20 4.22; C6 1.06 0.10 3.49; H7 1.03 0.95 4.17; C8 2.00 -0.10 2.43; H9 2.80 0.59 2.16; C10 1.72 -1.36 1.76; H11 2.93 -2.60 1.52; Rh(s) 0.65 -0.18 -1.03; Rh(s) -1.96 0.80 -0.58; Si(s) -1.31 -1.37 0.14; Si(s) 0.01 1.99 0.24; Rh(s) 2.71 -2.04 0.02"}}, "run_times": ["a search for a fragment's poses with the learned potential PET-MAD (107 atoms): 421 s on 16 vCPUs (AMD EPYC).", "a search for a step's saddles with the learned potential PET-MAD (107 atoms): 968 s on 16 vCPUs (AMD EPYC).", "rev-vdW-DF2 search for a saddle and its ends in our DFT code, with the learned potential PET-MAD choosing the steps, 2 runs (107 atoms): 509 to 1,489 s each on 16 vCPUs (AMD EPYC).", "rev-vdW-DF2 relaxation of a slab in our DFT code (96 atoms): 34 s on 16 vCPUs (AMD EPYC).", "rev-vdW-DF2 single point on a slab in our DFT code, with a search for lower electronic states, 3 runs (96 to 107 atoms): 30 to 248 s each on 16 vCPUs (AMD EPYC).", "r²SCAN+rVV10 single point on a slab in our DFT code, with a search for lower electronic states, 2 runs (96 to 107 atoms): 138 to 178 s each on 16 vCPUs (AMD EPYC).", "optB88-vdW single point on a slab in our DFT code, with a search for lower electronic states, 2 runs (96 to 107 atoms): 26 to 37 s each on 16 vCPUs (AMD EPYC).", "RPBE single point on a slab in our DFT code, with a search for lower electronic states, 2 runs (96 to 107 atoms): 19 to 45 s each on 16 vCPUs (AMD EPYC).", "searches for saddles and their ends with a learned potential, and not DFT (107 atoms): 17 s on one shared H100.", "rev-vdW-DF2 force constants of an adsorbate by finite differences in our DFT code, 2 runs (107 atoms): 581 to 1,029 s each on 16 vCPUs (AMD EPYC)."]}